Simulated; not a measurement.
{"formula": "Y5Si3", "space_group": "P6_3/mcm", "property": "barrier to an atom's migration", "of": {"atom": "Y", "mechanism": "vacancy", "path": "the easiest"}, "method": {"name": "r²SCAN in a supercell, on paths from nudged elastic bands in the learned potential PET-MAD", "program": "The DFT code, with UPET 0.3.1 and ASE 3.30 for the paths", "known_error": "For vacancies in eight pure metals in our tests, plain r²SCAN missed measured barriers by 0.12 eV on average."}, "notes": ["The barrier is the least energy, above the lowest form of one isolated vacancy, at which the hops that were found join into an endless path. The energy to make the vacancy, its binding to other defects, and zero-point motion are left out.", "The supercell has 48 atoms and repeats every 10.6 Å, with the crystal's lattice held. The vacancy is neutral, since the crystal is a metal.", "The potential's own values and the size corrections come from structures that the learned potential PET-MAD relaxed and DFT didn't. The potential was trained on r²SCAN.", "Each energy has its own size correction, for the strain between the defect and its periodic copies, which the potential finds in a cell of 192 atoms.", "An element's sites are numbered in the order in which the structure lists them.", "Fixed settings of the search for hops, unless a run says otherwise: BFGS relaxes the defect's forms to 0.015 eV/Å or for 150 steps, whichever comes first. A band starts with 5 to 9 images between its ends, and has springs of 1 eV/Å² and the improved tangent. FIRE moves it to 0.3 eV/Å or for 25 steps, and then, with its top image climbing and looser limits for the others, to 0.04 eV/Å or for 80 steps. A band that passes a resting place is split there. A top image that hasn't settled is then moved on its own, by BFGS. A hop is given up if its ends relax to other places, if over 0.12 eV/Å is left on its top image, or if an atom jumps over 2.2 Å between images. In a larger cell BFGS relaxes each form and saddle to 0.01 eV/Å or for 110 steps, with a saddle kept from moving along its band. Any band still running 120 minutes into the search is stopped, and so is any relaxation at 180 minutes.", "Fixed settings of DFT's correction of a hop: it takes up to 10 quasi-Newton steps, which start from the potential's force constants and move no atom over 0.2 Å. They end once the next is predicted to change the energy by under 0.02 eV, or 0.06 after the last that is allowed, and that change is added. A saddle whose first forces reach 0.15 eV/Å (rms) is also tested by a step off it, if any step is left."], "caution": "Some of these results are doubtful; see the notes after them.", "structure": {"cell": {"a": 8.455, "c": 6.399}, "sites": [["Y", "4d", "1/3", "2/3", 0], ["Y", "6g", 0.2436, 0, 0.25], ["Si", "6g", 0.6062, 0, 0.25]], "relaxed_in": "r²SCAN", "starting_structure": "a calculated one from the Materials Project"}, "values": {"barrier_eV": 1.09, "path_crosses_the_crystal": "along c", "hops_calculated_in_DFT": [{"between": "Y1 and Y1", "length_Å": 3.2, "direction": "along c", "saddle_above_the_lowest_form_eV": 1.09}], "neighbours_of_the_moving_atom": {"at_the_limiting_saddle": "3 Si at 2.83 Å and 3 Y at 3.29 Å", "nearest_other_atom_there": "Si at 4.04 Å", "nearest_Si_there_had_they_not_moved": "2.60 Å", "nearest_Si_when_it_is_on_its_lattice_site": "6 at 3.05 Å"}, "size_correction_in_the_barrier_eV": -0.04, "by_the_learned_potential_alone": {"barrier_eV": 1.29, "energies_along_the_limiting_hop_without_size_correction_eV": [0.0, 0.37, 1.06, 1.33, 1.04, 0.33, 0.02], "limiting_hop_bows_by_Å": 0.0}}, "ground_state": {"method": "r²SCAN", "program": "dft", "energy_above_hull_meV_per_atom": 0, "magnetic_order": "none"}, "notes_on_the_results": {"notes": ["As the potential relaxes it, without DFT, the vacancy is lowest at Y1. It is 0.60 eV higher at Y2.", "For the vacancy, DFT's energy is that of a structure which the potential relaxed and DFT didn't, since DFT's forces on it were already small. Only hops between Y's own sites were tried, though in an alloy a path through another element's may be lower.", "On the potential's vacancy and saddle, r²SCAN found forces of 0.08 eV/Å (rms). Relaxing the saddle in r²SCAN moved atoms by up to 0.04 Å. That took 1 step for the saddle.", "No barrier is given for all three directions, since the lowest path that was found between Y's own sites needs a hop of 3.64 Å, while Si's lie 2.91 Å from them, so that a cycle of jumps through those, which isn't tried, may be lower.", "In the supercell the potential has 1.33 eV for the saddle that limits its own easiest path, and on the same structures, with no atom moved, a second potential, PET-OMat, has 1.26 eV.", "The search follows a limited number of forms and hops, and can miss a lower path. Of 6 candidate hops, 3 were followed to a saddle.", "The remaining notes are on the crystal's structure and ground state.", "Learned potentials relaxed some other structures of this formula and put them higher, and DFT didn't calculate them, so one may still be lower."]}, "run_times": {"this_property": ["The learned potential PET-MAD, relaxations and nudged elastic bands for a vacancy's hops (47 atoms, at least 3 paths, minima and saddles relaxed again with 191 atoms): 94 s on 16 vCPUs (AMD EPYC).", "The learned potential PET-MAD, finite-difference Hessian to precondition DFT's steps, 2 runs (47 atoms): 22 to 23 s each on 4 vCPUs (Intel Xeon).", "r²SCAN single point, 3 runs (47 atoms, 54 k-points): 26 to 34 s each on 16 vCPUs (AMD EPYC), summing to 93 s.", "Together these used 53 vCPU-minutes."]}}